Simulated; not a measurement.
{"formula": "In3GaSb4", "space_group": "P-43m", "property": "vacancy", "of": {"defect": "Ga vacancy", "charge": 0}, "method": {"name": "r²SCAN+rVV10 supercell, relaxed in a fixed cell", "program": "dft", "known_error": "In 25 pure metals the vacancy's energy was 0.3 eV from the measured one on average and up to 1.1 eV off, and five vacancies other than O's in compounds with a gap were 0.2 to 1.1 eV too low; no alloy or metallic compound was checked, and of magnetic compounds only two oxides, whose O vacancies were 0.3 and 0.9 eV too high."}, "notes": ["It is in a supercell of 64 atoms that repeats every 12.8 Å.", "In the compound the chemical potential of Ga is at most its element's, and wherever it is lower, the vacancy costs less by as much.", "The search can miss a lower form, in which a neighbouring anion moves into the empty site. Our studies of charges, which also began from that form, put 8 of 47 such vacancies 0.3 to 1.2 eV lower when neutral.", "This functional tends to spread holes that may really be localised, with a distortion and a deep level, and no starting structure was made to localise a single one.", "Only the neutral defect was calculated, though in a crystal with a gap a charged one may cost less.", "The values leave out spin–orbit coupling.", "The remaining notes are on the crystal's structure and ground state.", "With spin–orbit coupling a gap in r²SCAN+rVV10 is usually too narrow, so it needn't be nearer the real one than the gap without."], "caution": "Some of these results are doubtful; see the notes after them.", "structure": {"cell": {"a": 6.418}, "sites": [["In", "3c", 0, 0.5, 0.5], ["Ga", "1a", 0, 0, 0], ["Sb", "4e", 0.2409, 0.2409, 0.2409]], "relaxed_in": "r²SCAN+rVV10", "starting_structure": "an ordered model of a disordered alloy, made by putting other elements into a structure from the Materials Project or the Crystallography Open Database and relaxing it with the learned potential PET-OMat"}, "values": {"formation_energy_with_its_atom_put_in_its_element_eV": 2.14, "the_same_with_no_atom_moved_eV": 2.68, "element_as": "α-Ga (space group Cmce)", "change_of_net_moment_muB": null}, "ground_state": {"method": "r²SCAN+rVV10", "program": "dft", "energy_above_hull_meV_per_atom": 12, "magnetic_order": "none"}, "notes_on_the_results": {"notes": ["The energy with no atom moved is rough, since it adds the gain by relaxing as found on the relaxation's coarser k-points.", "Relaxing moves the nearest atoms: 4 Sb by 0.32 Å inwards.", "It has no moment in this cell, where both spins share an odd number of electrons equally, though a lone vacancy would have at least one unpaired. The crystal's gap in r²SCAN+rVV10 is 0.11 eV, and the vacancy leaves 2.9 holes in the valence band or near it. Electrons or holes crowd the band of so small a cell, and an estimate of that, 0.25 eV, has been taken off the energy. Even so, the vacancy's energy can lie 0.5 eV from a lone one's.", "The final run's finer k-points raised the vacancy's energy by 0.14 eV, which is included. A learned potential (PET-OMat) gave DFT its first guess, and found no other low minimum by pushing the atoms around this vacancy. From the undistorted crystal, DFT reached the same energy. A further starting structure for DFT had a new bond between two of the vacancy's anions. That gave no clearly lower form.", "The remaining notes are on the crystal's structure and ground state.", "Another structure of this formula, one from Alexandria in space group I-42m, lies 7 meV per atom below the crystal.", "In r²SCAN+rVV10, a gap as narrow as this crystal's is often half the real one, or less."]}, "run_times": {"this_property": ["The learned potential PET-OMat, relaxations of a supercell with a vacancy (63 atoms, 1 defect position): 30 s on 16 vCPUs (AMD EPYC).", "r²SCAN+rVV10 relaxation in a fixed cell, 4 runs (4 k-points): from 26 s (63 atoms, 5 steps) to 44 s (63 atoms, 7 steps) on 16 vCPUs (AMD EPYC), summing to 2.1 min.", "r²SCAN+rVV10 single point, 7 runs (63 atoms): from 44 s (3×3×3 k-mesh) to 77 s (4 k-points, spin-polarised) on 16 vCPUs (AMD EPYC), summing to 6.6 min.", "r²SCAN+rVV10 single point, 3 runs: from 6 s (8 atoms, 32 k-points) to 59 s (63 atoms, 4 k-points) on 4 vCPUs (AMD EPYC), summing to 77 s.", "Together these used 2.5 vCPU-hours.", "Its runs, timed or not, include those on the perfect crystal, but not any shared ones behind its element's energy."]}}